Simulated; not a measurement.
{"formula": "K3Ce3InSe8", "space_group": "R-3m", "property": "electric field gradients and quadrupole couplings", "method": {"name": "r²SCAN+rVV10", "program": "dft", "known_error": "These runs use the DFT code's usual PAW data, as the ground state did."}, "notes": ["The gradients are for atoms at rest. Vzz is the tensor's principal value of largest size. A coupling is the size of eQVzz/h, for the isotope's tabulated quadrupole moment Q (Stone, IAEA, INDC(NDS)-0833, 2021). A site's number counts its element's sites in the structure's order.", "Spin–orbit coupling is left out, which can move the gradients at and beside Ce and In. In our tests it moved some heavy elements' by next to nothing, and Bi's in Bi₂Se₃ by over half.", "The gradients are those of the magnetic state, whose order, uneven filling of the orbitals or slight distortion can give a site a gradient or an asymmetry that the structure's symmetry forbids. Where it makes a site's atoms differ, the largest is given. An NQR line leaves out the hyperfine field of that order, which would split it.", "The remaining notes are on the crystal's structure and ground state.", "r²SCAN leaves the 4f electron of trivalent Ce at the Fermi level, which can make an insulator a metal. A partly filled 4f shell has several states in r²SCAN, and a calculation can end in one that is up to 0.1 eV per atom above the lowest.", "r²SCAN+rVV10 can give a metal moments that are too large, or that the real one lacks, and can choose the wrong order."], "caution": "Some of these results are doubtful; see the notes after them.", "structure": {"cell": {"a": 8.449, "c": 22.993}, "sites": [["K", "9d", 0.5, 0, 0.5], ["Ce", "9e", 0.5, 0, 0], ["In", "3a", 0, 0, 0], ["Se", "6c", 0, 0, 0.2626], ["Se", "18h", 0.161, 0.839, 0.068]], "relaxed_in": "r²SCAN+rVV10", "starting_structure": "a calculated one from the Alexandria database"}, "values": {"sites": {"K": {"Vzz_1e21_V_per_m2": -1.38, "asymmetry": 0.36, "isotope": "39K", "quadrupole_coupling_size_MHz": 2.01, "highest_NQR_line_MHz": 1.03}, "Ce": {"Vzz_1e21_V_per_m2": null}, "In": {"Vzz_1e21_V_per_m2": -0.33, "asymmetry": 0.0, "Vzz_axis": "along c", "isotope": "115In", "quadrupole_coupling_size_MHz": 6.09, "highest_NQR_line_MHz": 1.01}, "Se1": {"Vzz_1e21_V_per_m2": 1.4, "asymmetry": 0.0}, "Se2": {"Vzz_1e21_V_per_m2": 12.4, "asymmetry": 0.12}}}, "ground_state": {"method": "r²SCAN+rVV10", "program": "dft", "energy_above_hull_meV_per_atom": 60, "magnetic_order": "ferromagnetic", "kind_of_order_is_decided_in_this_method": false}, "notes_on_the_results": {"notes": ["In 10²¹ V/m², Vzz comes out as +4.03 (asymmetry 0.69) at Ce. That isn't given as a value, since the f shell may be partly filled, and this calculation can't be relied on for which of its orbitals are filled.", "By Löwdin's projections in the DFT code, In's p orbital along the axis of Vzz holds 0.55 electrons, and the two across it 0.53 each on average. These counts move charge from anions to cations, so they compare only between sites with like neighbours, and to about 0.03 electron. In our tests an imbalance of under 0.2 electron followed the gradient poorly.", "At K, Se1 and Se2, a coarser mesh of k-points may change the gradient by up to a quarter, or by 0.04 × 10²¹ V/m² where it is small.", "The remaining notes are on the crystal's structure and ground state.", "The magnetic order is undecided, since the lowest states are too close to rank with confidence.", "The magnetic order is in doubt, since the runs that ranked the orders may have filled the orbitals differently.", "The ground state's Fermi level lies less than 0.1 eV above a gap of about 0.8 eV, with 2 electrons between them for every 15 atoms, and less than 0.1 eV below a gap of about 0.5 eV, with 1 hole between them for every 15 atoms."]}, "run_times": {"this_property": ["r²SCAN+rVV10 single point with electric field gradients, with its SCF unconverged (15 atoms, 432 k-points, spin-polarised): 5.8 min on 16 vCPUs (Intel Xeon).", "r²SCAN+rVV10 single point with electric field gradients (15 atoms, 432 k-points, spin-polarised): 78 s on 16 vCPUs (Intel Xeon).", "r²SCAN+rVV10 search for the lowest filling of the orbitals with electric field gradients (15 atoms, 432 k-points, spin-polarised): 6.3 min on 16 vCPUs (Intel Xeon).", "r²SCAN+rVV10 single point with electric field gradients on a coarser k-mesh as a check, 2 runs (15 atoms, 6×6×6 k-mesh, spin-polarised): 3.2 to 7.1 min each on 4 vCPUs (Intel Xeon).", "r²SCAN+rVV10 search for the lowest filling of the orbitals with electric field gradients on a coarser k-mesh as a check (15 atoms, 6×6×6 k-mesh, spin-polarised): 9.7 min on 4 vCPUs (Intel Xeon).", "r²SCAN+rVV10 single point (15 atoms, 6×6×6 k-mesh, spin-polarised): 6.5 min on 16 vCPUs (Intel Xeon).", "Together these used 6.7 vCPU-hours."]}}